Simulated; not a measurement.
{"formula": "Li2MgN2H2", "space_group": "Pbcn", "property": "refractive index and optical absorption", "method": {"name": "r²SCAN by independent particles, moved to HSE06's gap, without excitons, local fields, phonons or spin–orbit coupling", "program": "dft", "known_error": "In our tests on 54 crystals with direct gaps over 1.2 eV, it missed the refractive index measured below the gap by 3% on average, while Abbe numbers were about a quarter too high, and absorption near the edge was often only half the measured."}, "notes": ["The onsets share the error of HSE06's gap. In our tests on 150 semiconductors to which it gave 1 to 4 eV, HSE06 missed the measured gap by 0.3 eV on average, and was up to about 1 eV too narrow in ionic ones.", "The remaining notes are on the crystal's structure and ground state.", "The gap in r²SCAN is typically 20 to 30% too narrow, by our tests."], "values": {"refractive_index_at_long_wavelengths": 1.8, "electronic_permittivity": 3.23, "refractive_index_at_589_nm": 1.84, "refractive_index_at_589_nm_by_polarisation": {"along a": 1.85, "along b": 1.79, "along c": 1.87}, "birefringence_at_long_wavelengths": 0.063, "birefringence_at_589_nm": 0.081, "abbe_number": 26, "onset_of_direct_absorption_at_1_per_μm_eV": 3.82, "onset_above_band_gap_eV": 0.04, "onset_of_direct_absorption_at_10_per_μm_eV": 4.81, "direct_absorption_at_589_nm_per_μm": 0, "efficiency_of_an_ideal_solar_cell_0.5_μm_thick_by_direct_absorption_percent": 0.2}, "structure": {"cell": {"a": 5.069, "b": 9.612, "c": 5.161}, "sites": [["Li", "4c", 0, 0.0109, 0.25], ["Li", "4c", 0, 0.2538, 0.25], ["Mg", "4c", 0, 0.7378, 0.25], ["N", "8d", 0.2277, 0.1408, 0.0024], ["H", "8d", 0.1638, 0.4442, 0.4469]], "relaxed_in": "r²SCAN", "starting_structure": "a calculated one from the Materials Project"}, "ground_state": {"method": "r²SCAN", "program": "dft", "energy_above_hull_meV_per_atom": 0, "magnetic_order": "none"}, "notes_on_the_results": {"notes": ["Every transition is moved up by 0.75 eV, which makes the least direct gap 3.78 eV, as in HSE06. That is also its band gap.", "The transition across r²SCAN's least direct gap, at Γ, is allowed: its Kane energy 2|p|²/m is 2.19 eV, as a mean over polarisations (0.00 along a, 0.00 along b and 6.6 along c).", "Some polarisation reaches 1 per μm at 3.78 eV, and at 4.66 eV all of them do, a spread of 0.88 eV. By axis, it is first reached at 4.00 eV along a, 4.66 eV along b and 3.78 eV along c.", "Up to 11 eV, the mean ε₂, smoothed by 0.1 eV, has a peak of 3.0 at 7.6 eV."]}, "run_times": {"this_property": ["HSE06 single point with band energies (28 atoms, 24 k-points, bands at 1 k-point): 10 s on 16 vCPUs (AMD EPYC).", "r²SCAN single point with independent-particle optics (28 atoms, 64 k-points, 121 bands, k·p interpolation between the k-points): 1.7 min on 4 vCPUs (Intel Xeon).", "r²SCAN single point with independent-particle optics (28 atoms, 64 k-points, 1 k-point for the optics, 39 empty bands): 21 s on 4 vCPUs (Intel Xeon).", "Together these used 11 vCPU-minutes."]}}